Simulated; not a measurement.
{"formula": "NiPt3", "space_group": "P4/mmm", "property": "band gap", "method": {"name": "HSE06, without phonons or spin–orbit coupling", "program": "dft", "known_error": "In our tests HSE06 closed several narrow gaps, of up to 0.3 eV, and an optical one of 0.75 eV. A zero can also be false where the real crystal has a lower symmetry."}, "notes": ["The remaining notes are on the crystal's structure and ground state.", "r²SCAN can give a metal moments that are too large, or that the real one lacks, and can choose the wrong order."], "values": {"band_gap_eV": 0.0}, "structure": {"cell": {"a": 2.744, "c": 7.564}, "sites": [["Ni", "1a", 0, 0, 0], ["Pt", "1b", 0, 0, 0.5], ["Pt", "2h", 0.5, 0.5, 0.2284]], "relaxed_in": "r²SCAN", "starting_structure": "a calculated one from the Alexandria database"}, "ground_state": {"method": "r²SCAN", "program": "dft", "energy_above_hull_meV_per_atom": 3, "band_gap_eV": 0.0, "band_gap_with_spin_orbit_eV": 0.0, "magnetic_order": "ferromagnetic"}, "notes_on_the_results": {"notes": ["Neither spin has a gap at the Fermi level in HSE06."]}, "run_times": {"this_property": ["HSE06 single point with band energies (4 atoms, 288 k-points, bands at 7 k-points, spin-polarised): 2.6 min on 16 vCPUs (AMD EPYC).", "HSE06 single point (4 atoms, 288 k-points, spin-polarised): 36 s on 16 vCPUs (AMD EPYC).", "Together these used 51 vCPU-minutes."]}}